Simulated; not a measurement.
{"formula": "CaNb6Sn6", "space_group": "P6/mmm", "property": "plasma frequency and Fermi velocity", "method": {"name": "r²SCAN", "program": "The DFT code and BoltzTraP2 26.3.1", "known_error": "In our tests on 28 metals, its plasma frequencies missed the measured ones by 13% in the median and were mostly too high, most of all in the magnets Fe and FeSn, at 1.7 and 2.6 times the measured."}, "notes": ["BoltzTraP2 interpolated the bands from 180 irreducible k-points. The sums over the Fermi surface are at 300 K, without spin–orbit coupling. The plasma frequency is Drude's, unscreened. All electrons are taken to have one mean free path λ, which isn't calculated. Correlations that make electrons heavier are left out."], "structure": {"cell": {"a": 5.789, "c": 9.721}, "sites": [["Ca", "1a", 0, 0, 0], ["Nb", "6i", 0.5, 0, 0.2509], ["Sn", "2c", "1/3", "2/3", 0], ["Sn", "2d", "1/3", "2/3", 0.5], ["Sn", "2e", 0, 0, 0.308]], "relaxed_in": "r²SCAN", "starting_structure": "a calculated one, made by putting other elements into a structure from the Materials Project or the Crystallography Open Database and relaxing it with the learned potential PET-OMat"}, "values": {"plasma_frequency_eV": 2.57, "rms_fermi_velocity_1e5_m_per_s": 3.9, "resistivity_times_mean_free_path_1e-16_ohm_m2": 31.8, "lowest_plasma_frequency_eV": 1.88, "highest_plasma_frequency_eV": 2.85, "resistivity_times_mean_free_path_along_best_axis_1e-16_ohm_m2": 26.6, "resistivity_times_mean_free_path_along_worst_axis_1e-16_ohm_m2": 52.2}, "ground_state": {"method": "r²SCAN", "program": "dft", "energy_above_hull_meV_per_atom": 0, "magnetic_order": "none"}, "notes_on_the_results": {"notes": ["The plasma frequency is 2.85 eV in the ab plane and 1.88 along c, with a root mean square of 2.57. On their own k-mesh, these sums have 0.36 states per eV and atom at the Fermi level.", "The resistivity times λ is 26.6 × 10⁻¹⁶ Ω m² in the ab plane and 52.2 along c, with a harmonic mean of 31.8."]}, "run_times": {"this_property": ["r²SCAN single point with band energies (13 atoms, 196 k-points, bands at 30 k-points): 19 s on 4 vCPUs (AMD EPYC).", "r²SCAN single point with band energies, 4 runs (13 atoms, 196 k-points): from 11 s (bands at 76 k-points) to 32 s (bands at 320 k-points) on 16 vCPUs (AMD EPYC), summing to 78 s.", "BoltzTraP2, band interpolation and Boltzmann transport, 3 runs (13 atoms, 7 bands): from 3 s (30 irreducible k-points) to 3 s (180 irreducible k-points) on 4 vCPUs, summing to 9 s.", "Together these used 23 vCPU-minutes."]}}